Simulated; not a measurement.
{"series": "Guests making the same hops into vacancies of amorphous TiB₂, in which only the guest changes", "guest": "Nb", "host": "amorphous TiB₂", "what": "One Nb atom on a site of Ti, hopping into a vacancy of that site's element beside it. A real glass needn't diffuse by vacancies, which can close up, above all when it's warm.", "method": "Plane-wave PAW DFT in our DFT code, in neutral cells at the host's own lattice, with a Gaussian smearing of 0.1 eV and no vibrational terms. r²SCAN relaxed the atoms to about 0.025 eV/Å, and ran climbing-image elastic bands to 0.06, at the one k-point (¼, ¼, ¼) and without the program's default test that a top has only one unstable direction. Its energies are single points with a search for lower electronic states, on a shifted 2×2×2 mesh, with a smooth cutoff centred on 510 eV, and are extrapolated to no smearing. PBEsol and RPBE have the same structures, scaled to the host's volume in that functional, with no relaxation or search of their own, so a very low barrier can come out negative. They start from r²SCAN's state, or for a foreign guest from V to Ni afresh, with a moment on it.", "search": "The learned potential PET-MAD-S 1.6 tried 24 random vacancies, each with up to three of its nearest like atoms. 24 stayed open at both ends of a hop with a barrier, and each took its easiest such hop. r²SCAN ran 12 of them for the host's own atom, and these are among those that it confirmed. So they aren't a fair sample of all its sites, and probably favour that atom over a guest. A guest starts from that atom's band. The potential also relaxed three bowed paths for it, and r²SCAN ran the lowest that went another way, if that was about as low. Other neighbours' hops, and the vacancy's way back round the guest, weren't tried.", "definitions": "The substitution energy is that of exchanging a host atom for the guest, with both elements as reservoirs. It and the binding count from any lower state to which the host relaxed once its atom was put back (host_settled_by_eV). A vacancy's formation energy is against its own element too. The binding is positive where the guest makes the vacancy cheaper to form. The barrier is the path's top over its start. The activation over the host's own atom is the guest's barrier, less that atom's on the same hop and less the binding. An element's reference is its crystal, relaxed in each functional: body-centred cubic Nb; hexagonal close-packed Ti. A rate is (kT/h) exp(−barrier/kT), with that prefactor assumed, for a guest that is already at the start. It ignores the hop back, and so is no rate of diffusion. Neighbours lie within 0.45 Å of the sum of the two covalent radii. Charges and volumes are Bader's, and are null where the program warned of unstable basins at or beside the guest, and for Be, whose charges proved erratic. Moments are Hirshfeld's, and in a host that is otherwise no magnet a small one on the cell alone may be an artefact. atoms_near lists those within 3.6 Å of the guest, by their x, y and z from it in Å. band is at the one k-point, and gives each image's distance of the guest from its start in Å, and its energy in eV. Of the other bands, an unfinished one was usually stopped as too high, so its top is no saddle, and one to no well ends under 0.05 eV below its top. band's_warnings are the program's own codes. estimated_change_at_a_relaxed_volume_eV comes from the pressures and the bulk modulus, and isn't included in any value.", "lab_check": "This sort of host hasn't been checked. In metallic glasses, changes between guests in the main method's mean activation over the host's own atom missed those in measured activation energies of diffusion by 105% of their size.", "known_errors": "Sites differ, and one guest's barriers in one host scatter by a median 60% of their mean. A missed path leaves a barrier too high. Twice as many bowed paths from another seed moved 48 barriers by a mean of 0.000 eV (0.0% of their mean size). Going from the one k-point to the mesh moved 1309 barriers of voids and vacancies by a mean of 0.05 eV (5% of their mean size), and a 3×3×3 mesh then moved 16 voids' barriers by a mean of 0.02 eV (1% of their mean size). VASP's r²SCAN, on the same structures, differed from 23 barriers by a mean of 0.005 eV (0.5% of their mean size). The test of a top's order left 13 voids' barriers unchanged, 12 of them in metallic glasses. Three more, in trial cells of nitrides, gave no comparison, as the repeat found a lower start. No larger cell was tried.", "the_host": {"cells": "3 periodic cells with no surface, chosen from four or five for a low energy and no strong Bragg peak, though so small a cell can be partly ordered or demixed. Learned potentials quenched them from the melt (NEP89, under 1 GPa, at about 100 and 500 K/ps). The learned PET-MAD-S 1.6 annealed each briefly and kept whichever of 450 or more local disturbances, swaps of unlike atoms among them, lowered it, and r²SCAN relaxed it to about zero stress. Such a glass can still settle further, and a deposited film can be more porous, less pure or crystalline.", "atoms_in_a_cell": {"B": 80, "Ti": 40}, "in_r²SCAN_without_spin": {"density_g_cm3": 4.17, "one_cell's_rough_bulk_modulus_GPa": 210, "states_at_the_Fermi_level_per_eV_and_atom": 0.28, "mean_Bader_charges_e": {"B": -0.72, "Ti": 1.43}}}, "over_the_hops": {"on_Ti_sites": {"substitution_energy_eV": {"count": 4, "mean": {"r²SCAN": 0.56, "PBEsol": 0.53, "RPBE": 0.47}, "r²SCAN's_range": [0.54, 0.57], "r²SCAN's_standard_error": 0.01, "methods'_agreement_beyond_0.05_eV": {"on_each_member's_sign": {"agree": 4, "disagree": 0}, "on_each_pair's_order": {"agree": 0, "disagree": 0, "too_close_to_tell": 6}}}, "binding_to_the_vacancy_eV": {"count": 4, "mean": {"r²SCAN": 0.06, "PBEsol": 0.06, "RPBE": 0.05}, "r²SCAN's_range": [-0.05, 0.16], "r²SCAN's_standard_error": 0.04, "methods'_agreement_beyond_0.05_eV": {"on_each_member's_sign": {"agree": 2, "disagree": 0, "too_close_to_tell": 2}, "on_each_pair's_order": {"agree": 4, "disagree": 0, "too_close_to_tell": 2}}}, "barrier_eV": {"count": 4, "mean": {"r²SCAN": 2.21, "PBEsol": 2.22, "RPBE": 2.15}, "r²SCAN's_range": [1.83, 2.64], "r²SCAN's_standard_error": 0.18, "methods'_agreement_beyond_0.05_eV": {"on_each_member's_sign": {"agree": 4, "disagree": 0}, "on_each_pair's_order": {"agree": 6, "disagree": 0}}}, "activation_over_the_host's_own_atom_eV": {"count": 4, "mean": {"r²SCAN": 0.44, "PBEsol": 0.42, "RPBE": 0.43}, "r²SCAN's_range": [0.31, 0.56], "r²SCAN's_standard_error": 0.05, "methods'_agreement_beyond_0.05_eV": {"on_each_member's_sign": {"agree": 4, "disagree": 0}, "on_each_pair's_order": {"agree": 5, "disagree": 0, "too_close_to_tell": 1}}}}}, "hops": [{"hop": 1, "cell": 2, "between_sites_of": "Ti", "barrier_eV": {"r²SCAN": 2.36, "PBEsol": 2.36, "RPBE": 2.26}, "substitution_energy_eV": {"r²SCAN": 0.57, "PBEsol": 0.52, "RPBE": 0.49}, "binding_to_the_vacancy_eV": {"r²SCAN": 0.16, "PBEsol": 0.15, "RPBE": 0.15}, "activation_over_the_host's_own_atom_eV": {"r²SCAN": 0.49, "PBEsol": 0.5, "RPBE": 0.47}, "barrier_of_the_host's_own_atom_eV": {"r²SCAN": 1.7, "PBEsol": 1.71, "RPBE": 1.64}, "vacancy's_formation_energy_with_no_guest_eV": {"r²SCAN": 2.41, "PBEsol": 2.81, "RPBE": 2.27}, "barrier_in_VASP_on_the_same_structures_eV": {"r²SCAN": 2.36}, "log10_of_the_hop's_rate_per_s": {"100 °C": {"r²SCAN": -19.0, "PBEsol": -19.0, "RPBE": -17.6, "spread": 1.4}, "400 °C": {"r²SCAN": -4.5, "PBEsol": -4.5, "RPBE": -3.7, "spread": 0.8}}, "in_r²SCAN": {"with_no_vacancy": {"distance_from_the_site_Å": 0.0, "neighbours": {"B": {"count": 9, "shortest_Å": 2.31, "mean_Å": 2.42}, "Ti": {"count": 8, "shortest_Å": 2.77, "mean_Å": 3.1}}, "charge_e": 1.16, "volume_Å³": 13.3, "moment_μB": 0.0, "cell's_moment_μB": 0.3}, "at_the_start": {"neighbours": {"B": {"count": 9, "shortest_Å": 2.25, "mean_Å": 2.39}, "Ti": {"count": 7, "shortest_Å": 2.94, "mean_Å": 3.17}}, "charge_e": 1.29, "volume_Å³": 13.5, "moment_μB": 0.0}, "at_the_top": {"neighbours": {"B": {"count": 10, "shortest_Å": 2.18, "mean_Å": 2.51}, "Ti": {"count": 5, "shortest_Å": 2.64, "mean_Å": 3.15}}, "charge_e": 1.3, "volume_Å³": 13.7, "moment_μB": 0.0}, "moving_most_across_the_top": "the guest", "jump_Å": 2.33, "neighbours_left_behind": 9, "other_atoms_that_moved_over_1_Å": [], "band": [[0.0, 0.0], [0.2, 0.31], [0.8, 1.89], [1.4, 2.44], [2.0, 1.65], [2.3, 1.35], [2.3, 1.54], [2.3, 1.64]], "band's_warnings": ["neb_end_point"], "moved_with_spin": false, "rise_in_the_cell's_pressure_from_start_to_top_GPa": 0.54, "estimated_change_at_a_relaxed_volume_eV": {"barrier": 0.01}}}, {"hop": 2, "cell": 2, "between_sites_of": "Ti", "barrier_eV": {"r²SCAN": 1.83, "PBEsol": 1.77, "RPBE": 1.84}, "end_over_start_eV": {"r²SCAN": -0.23, "PBEsol": -0.32, "RPBE": -0.14}, "substitution_energy_eV": {"r²SCAN": 0.57, "PBEsol": 0.54, "RPBE": 0.48}, "binding_to_the_vacancy_eV": {"r²SCAN": 0.04, "PBEsol": 0.02, "RPBE": 0.02}, "activation_over_the_host's_own_atom_eV": {"r²SCAN": 0.31, "PBEsol": 0.29, "RPBE": 0.32}, "barrier_of_the_host's_own_atom_eV": {"r²SCAN": 1.49, "PBEsol": 1.47, "RPBE": 1.5}, "vacancy's_formation_energy_with_no_guest_eV": {"r²SCAN": 3.32, "PBEsol": 3.61, "RPBE": 3.05}, "log10_of_the_hop's_rate_per_s": {"100 °C": {"r²SCAN": -11.9, "PBEsol": -11.1, "RPBE": -12.0, "spread": 0.9}, "400 °C": {"r²SCAN": -0.6, "PBEsol": -0.1, "RPBE": -0.6, "spread": 0.5}}, "in_r²SCAN": {"with_no_vacancy": {"distance_from_the_site_Å": 0.0, "neighbours": {"B": {"count": 10, "shortest_Å": 2.33, "mean_Å": 2.49}, "Ti": {"count": 8, "shortest_Å": 2.76, "mean_Å": 3.14}}, "charge_e": 1.12, "volume_Å³": 13.6, "moment_μB": 0.0, "cell's_moment_μB": 0.3}, "at_the_start": {"neighbours": {"B": {"count": 10, "shortest_Å": 2.33, "mean_Å": 2.49}, "Ti": {"count": 7, "shortest_Å": 2.73, "mean_Å": 3.15}}, "charge_e": 1.19, "volume_Å³": 13.5, "moment_μB": 0.0, "cell's_moment_μB": 0.5}, "at_the_top": {"neighbours": {"B": {"count": 8, "shortest_Å": 2.17, "mean_Å": 2.48}, "Ti": {"count": 6, "shortest_Å": 2.99, "mean_Å": 3.25}}, "charge_e": 1.3, "volume_Å³": 15.4, "moment_μB": 0.0}, "moving_most_across_the_top": "the guest", "at_the_end": {"neighbours": {"B": {"count": 12, "shortest_Å": 2.22, "mean_Å": 2.56}, "Ti": {"count": 5, "shortest_Å": 3.27, "mean_Å": 3.43}}, "charge_e": 1.46, "volume_Å³": 14.6, "moment_μB": 0.0}, "jump_Å": 3.34, "neighbours_left_behind": 12, "other_atoms_that_moved_over_1_Å": [], "band": [[0.0, 0.0], [0.1, 0.17], [0.3, 0.44], [0.7, 1.14], [1.2, 1.42], [1.8], [2.3, 1.31], [2.9, 0.46], [3.2, 0.09], [3.3, -0.25], [3.3, -0.35]], "moved_with_spin": false, "rise_in_the_cell's_pressure_from_start_to_top_GPa": -0.37, "estimated_change_at_a_relaxed_volume_eV": {"barrier": 0.0}}}, {"hop": 3, "cell": 3, "between_sites_of": "Ti", "barrier_eV": {"r²SCAN": 2.02, "PBEsol": 2.0, "RPBE": 1.94}, "end_over_start_eV": {"r²SCAN": -0.39, "PBEsol": -0.52, "RPBE": -0.39}, "substitution_energy_eV": {"r²SCAN": 0.54, "PBEsol": 0.5, "RPBE": 0.45}, "binding_to_the_vacancy_eV": {"r²SCAN": -0.05, "PBEsol": -0.03, "RPBE": -0.04}, "activation_over_the_host's_own_atom_eV": {"r²SCAN": 0.56, "PBEsol": 0.51, "RPBE": 0.53}, "barrier_of_the_host's_own_atom_eV": {"r²SCAN": 1.51, "PBEsol": 1.51, "RPBE": 1.46}, "vacancy's_formation_energy_with_no_guest_eV": {"r²SCAN": 3.97, "PBEsol": 4.35, "RPBE": 3.72}, "log10_of_the_hop's_rate_per_s": {"100 °C": {"r²SCAN": -14.4, "PBEsol": -14.2, "RPBE": -13.4, "spread": 1.0}, "400 °C": {"r²SCAN": -2.0, "PBEsol": -1.8, "RPBE": -1.4, "spread": 0.6}}, "in_r²SCAN": {"with_no_vacancy": {"distance_from_the_site_Å": 0.0, "neighbours": {"B": {"count": 9, "shortest_Å": 2.24, "mean_Å": 2.39}, "Ti": {"count": 8, "shortest_Å": 2.87, "mean_Å": 3.17}}, "charge_e": 1.3, "volume_Å³": 12.7, "moment_μB": 0.0}, "at_the_start": {"neighbours": {"B": {"count": 9, "shortest_Å": 2.2, "mean_Å": 2.39}, "Ti": {"count": 7, "shortest_Å": 2.91, "mean_Å": 3.21}}, "charge_e": 1.35, "volume_Å³": 13.0, "moment_μB": 0.0}, "at_the_top": {"neighbours": {"B": {"count": 11, "shortest_Å": 2.16, "mean_Å": 2.49}, "Ti": {"count": 5, "shortest_Å": 3.09, "mean_Å": 3.42}}, "charge_e": 1.51, "volume_Å³": 13.4, "moment_μB": 0.0, "atoms_near": "B -1.61 0.53 -1.32; B 1.45 -1.42 0.93; B 0.78 0.79 2.00; B -1.33 1.90 -0.19; B -0.91 0.30 2.15; B 0.84 -0.84 -2.06; B -0.39 0.17 -2.47; B 2.22 -0.02 1.57; B -2.25 -0.96 -1.26; B -2.13 1.39 1.26; B 0.23 -2.41 1.51; B -1.18 -1.48 2.24; B 1.59 2.17 1.25; Ti 2.75 -1.08 -0.91; Ti -0.56 2.62 2.15; Ti -3.17 -0.88 1.01; Ti -1.20 2.34 -2.32; Ti 0.73 -1.11 3.35"}, "moving_most_across_the_top": "the guest", "at_the_end": {"neighbours": {"B": {"count": 12, "shortest_Å": 2.36, "mean_Å": 2.47}, "Ti": {"count": 5, "shortest_Å": 2.83, "mean_Å": 3.05}}, "charge_e": 1.32, "volume_Å³": 12.5, "moment_μB": 0.0}, "jump_Å": 2.87, "neighbours_left_behind": 11, "other_atoms_that_moved_over_1_Å": [], "band": [[0.0, 0.0], [0.3, 0.23], [0.8, 0.85], [1.2, 1.54], [1.7, 2.0], [2.2, 1.17], [2.6, -0.02], [2.9, -0.51]], "moved_with_spin": false, "rise_in_the_cell's_pressure_from_start_to_top_GPa": 0.34, "estimated_change_at_a_relaxed_volume_eV": {"barrier": 0.0}}}, {"hop": 4, "cell": 3, "between_sites_of": "Ti", "barrier_eV": {"r²SCAN": 2.64, "PBEsol": 2.73, "RPBE": 2.56}, "end_over_start_eV": {"r²SCAN": 0.2, "PBEsol": 0.17, "RPBE": 0.21}, "substitution_energy_eV": {"r²SCAN": 0.56, "PBEsol": 0.54, "RPBE": 0.47}, "binding_to_the_vacancy_eV": {"r²SCAN": 0.08, "PBEsol": 0.08, "RPBE": 0.07}, "activation_over_the_host's_own_atom_eV": {"r²SCAN": 0.4, "PBEsol": 0.4, "RPBE": 0.42}, "barrier_of_the_host's_own_atom_eV": {"r²SCAN": 2.16, "PBEsol": 2.25, "RPBE": 2.08}, "vacancy's_formation_energy_with_no_guest_eV": {"r²SCAN": 3.67, "PBEsol": 3.9, "RPBE": 3.43}, "log10_of_the_hop's_rate_per_s": {"100 °C": {"r²SCAN": -22.7, "PBEsol": -23.9, "RPBE": -21.7, "spread": 2.2}, "400 °C": {"r²SCAN": -6.6, "PBEsol": -7.3, "RPBE": -6.0, "spread": 1.3}}, "in_r²SCAN": {"with_no_vacancy": {"distance_from_the_site_Å": 0.0, "neighbours": {"B": {"count": 8, "shortest_Å": 2.29, "mean_Å": 2.37}, "Ti": {"count": 8, "shortest_Å": 2.76, "mean_Å": 3.07}}, "charge_e": 1.15, "volume_Å³": 13.1, "moment_μB": 0.0}, "at_the_start": {"neighbours": {"B": {"count": 9, "shortest_Å": 2.28, "mean_Å": 2.42}, "Ti": {"count": 7, "shortest_Å": 2.77, "mean_Å": 3.1}}, "charge_e": 1.25, "volume_Å³": 13.3, "moment_μB": 0.0}, "at_the_top": {"neighbours": {"B": {"count": 7, "shortest_Å": 2.2, "mean_Å": 2.42}, "Ti": {"count": 4, "shortest_Å": 2.64, "mean_Å": 2.97}}, "charge_e": 1.29, "volume_Å³": 14.1, "moment_μB": 0.0, "atoms_near": "B -1.97 0.44 0.88; B -1.85 0.64 -1.05; B 2.14 0.30 -0.66; B -0.23 -2.06 1.20; B -1.61 1.93 0.32; B 1.61 1.96 -0.63; Ti 2.02 -1.12 1.28; B -1.46 -0.65 -2.18; B 1.04 0.47 2.72; Ti 0.31 1.34 -2.63; Ti -1.12 -0.70 2.77; B -0.66 -3.00 -0.12; B 0.08 -1.11 -2.92; Ti -2.76 -1.62 -0.01; B 0.44 3.06 -0.99; B -0.66 3.30 0.35"}, "moving_most_across_the_top": "the guest", "at_the_end": {"neighbours": {"B": {"count": 9, "shortest_Å": 2.25, "mean_Å": 2.39}, "Ti": {"count": 7, "shortest_Å": 2.81, "mean_Å": 3.21}}, "charge_e": 1.38, "volume_Å³": 13.1, "moment_μB": 0.0}, "jump_Å": 2.69, "neighbours_left_behind": 11, "other_atoms_that_moved_over_1_Å": [], "band": [[0.0, 0.0], [0.3, 0.43], [0.8, 1.86], [1.4, 2.74], [1.9, 2.02], [2.3, 0.88], [2.7, 0.27]], "moved_with_spin": false, "rise_in_the_cell's_pressure_from_start_to_top_GPa": 0.35, "estimated_change_at_a_relaxed_volume_eV": {"barrier": 0.0}}}], "run_times": ["r²SCAN relaxations and elastic bands in our DFT code, for a hop into a vacancy, 4 runs (119 atoms): 24 to 36 s each on one H200.", "searches for lower electronic states, and single points in r²SCAN, PBEsol and RPBE, in our DFT code, 6 runs (119 to 120 atoms): 23 to 74 s each on one H200.", "a search for paths on the learned potential PET-MAD-S 1.6, 4 runs (119 atoms): 729 to 994 s each on 4 vCPUs (AMD EPYC).", "r²SCAN relaxations and elastic bands in our DFT code, for a hop into a vacancy, 4 runs (119 atoms): 21 to 29 s each on one H100.", "searches for lower electronic states, and single points in r²SCAN, PBEsol and RPBE, in our DFT code, 9 runs (119 to 120 atoms): 29 to 84 s each on one H100.", "r²SCAN relaxations in our DFT code, of a guest on the host's site, 4 runs (120 atoms): 46 to 90 s each on 8 vCPUs (AMD EPYC 9755).", "r²SCAN relaxation of an element's crystal in our DFT code, 2 runs (1 to 2 atoms): 9 to 12 s each on 8 vCPUs (AMD EPYC).", "PBEsol relaxation of an element's crystal in our DFT code, 2 runs (1 to 2 atoms): 7 to 8 s each on 8 vCPUs (AMD EPYC).", "RPBE relaxation of an element's crystal in our DFT code, 2 runs (1 to 2 atoms): 6 to 8 s each on 8 vCPUs (AMD EPYC)."]}